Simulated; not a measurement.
{"formula": "SrSm2Al2O7", "space_group": "I4/mmm", "property": "Seebeck coefficient against doping and temperature", "of": {"carriers": "electrons"}, "method": {"name": "Boltzmann equation at a constant relaxation time, on r²SCAN's bands with spin–orbit coupling", "program": "VASP 6.6.1 and BoltzTraP2 26.3.1", "known_error": "In our only tests with gaps over 1 eV in r²SCAN, on three oxides and TiCoSb, whose gaps reach 2.2 eV, it fell short of all 14 measured coefficients, typically by a third."}, "notes": ["The bands are VASP's, with its own PAW files, since our DFT code can't give spin–orbit coupling with the PAW files that we made to hold 4f in the core. So their gap without the coupling can differ from the ground state's.", "BoltzTraP2 interpolated the bands from 107 k-points that symmetry leaves distinct, and misses further points near the edges by about 2 meV.", "Each mass is that of one parabolic band with as many electrons and the same conductivity or Seebeck coefficient.", "The values without an axis are for grains of all orientations side by side.", "While one sign of carrier conducts, the coefficient depends on how the relaxation time changes with energy, and not on its length. The second set of values has scattering in proportion to the density of states, which in doped crystals missed measurements by more, nearly always falling short, and sometimes had the wrong sign.", "The highest power factor is sought among the dopings of 10¹⁷ to 10²¹ per cm³ that give the coefficient the carriers' own sign, and leave the Fermi level within 0.5 eV of the gap.", "Doping only moves the Fermi level in the static crystal's bands, which is crude at 10²¹ per cm³. Phonon drag and polarons are left out, and whether the crystal can be so doped or so heated isn't calculated.", "The remaining notes are on the crystal's structure and ground state.", "Sm is calculated as trivalent, with its 4f electrons held in the core, so their moment and levels are left out. Its PAW file is pslibrary's, regenerated with an added f projector that was set by agreement with VASP.", "Sm's empty 4f level may really lie below the conduction band, and narrow the gap.", "The gap in r²SCAN is usually too narrow, unless a real 4f level lies inside it."], "values": {"net_doping_per_cm3": [1e+18, 1e+19, 1e+20, 1e+21], "seebeck_coefficient_microvolt_per_K": {"300 K": [-427, -234, -81, -19], "600 K": [-518, -322, -143, -38], "900 K": [-572, -375, -188, -56]}, "seebeck_coefficient_with_scattering_by_density_of_states_microvolt_per_K": {"300 K": [-374, -187, -47, -18], "600 K": [-462, -267, -92, -32], "900 K": [-514, -317, -133, -45]}, "seebeck_coefficient_by_axis_microvolt_per_K": {"a": {"300 K": [-428, -236, -84, -22], "600 K": [-524, -328, -151, -43], "900 K": [-583, -386, -200, -62]}, "c": {"300 K": [-422, -230, -72, 66], "600 K": [-500, -303, -115, 103], "900 K": [-534, -336, -138, 104]}}, "conductivity_over_relaxation_time_1e18_per_ohm_m_s": {"300 K": [0.046, 0.45, 4.2, 25], "600 K": [0.042, 0.42, 3.9, 25], "900 K": [0.038, 0.38, 3.6, 24]}, "conductivity_over_relaxation_time_by_axis_1e18_per_ohm_m_s": {"a": {"300 K": [0.05, 0.5, 4.7, 36], "600 K": [0.047, 0.47, 4.5, 36], "900 K": [0.045, 0.45, 4.3, 35]}, "c": {"300 K": [0.038, 0.37, 3.2, 2.1], "600 K": [0.032, 0.32, 2.7, 2.4], "900 K": [0.026, 0.25, 2.2, 2.6]}}, "fermi_level_above_the_conduction_band_bottom_eV": {"300 K": [-0.06, 0.0, 0.12, 0.46], "600 K": [-0.18, -0.06, 0.1, 0.46], "900 K": [-0.33, -0.15, 0.06, 0.46]}, "conductivity_mass_in_electron_masses": {"300 K": [0.62, 0.62, 0.67, 1.1], "600 K": [0.67, 0.67, 0.72, 1.1], "900 K": [0.73, 0.74, 0.78, 1.1]}, "seebeck_mass_in_electron_masses": {"300 K": [0.6, 0.6, 0.61, 0.64], "600 K": [0.61, 0.61, 0.61, 0.64], "900 K": [0.61, 0.62, 0.62, 0.64]}, "highest_power_factor_over_relaxation_time_1e10_W_per_m_K2_s": {"300 K": 3.1, "600 K": 8.0, "900 K": 13}, "doping_at_that_power_factor_per_cm3": {"300 K": 4e+19, "600 K": 1e+20, "900 K": 2e+20}, "seebeck_coefficient_at_that_power_factor_microvolt_per_K": {"300 K": -136, "600 K": -146, "900 K": -152}, "gap_of_these_bands_eV": 4.06}, "structure": {"cell": {"a": 3.71, "c": 19.926}, "sites": [["Sr", "2a", 0, 0, 0], ["Sm", "4e", 0, 0, 0.1811], ["Al", "4e", 0, 0, 0.4065], ["O", "2b", 0, 0, 0.5], ["O", "4e", 0, 0, 0.2973], ["O", "8g", 0, 0.5, 0.103]], "relaxed_in": "r²SCAN", "starting_structure": "a calculated one from the Open Quantum Materials Database"}, "ground_state": {"method": "r²SCAN", "program": "our DFT code", "energy_above_hull_meV_per_atom": 0, "magnetic_order_without_4f_moments": "none"}, "notes_on_the_results": {"notes": ["The bands have a gap of 4.06 eV, against a gap of 4.07 eV without spin–orbit coupling. The 4f electrons of Sm are held in the core. That leaves out their moments, which would scatter the carriers, and their levels, which may lie in the gap and trap them.", "Within 0.3 eV of their bottom, the conduction bands have minima at the zone-boundary point k = (0, 0, 1) (one valley). Here k is in the reciprocal axes of the conventional cell. Valleys with a barrier of under 15 meV between them count as one."]}, "run_times": {"this_property": ["VASP, r²SCAN single point, 2 runs (12 atoms): 66 s (49 k-points, light settings) and 88 s (128 k-points) on 4 vCPUs (AMD EPYC).", "VASP, r²SCAN single point with band energies (12 atoms, 72 k-points, bands at 72 k-points): 3.0 min on 4 vCPUs (AMD EPYC).", "VASP, r²SCAN+SOC single point with band energies, 3 runs (12 atoms, 72 k-points): from 5.1 min (bands at 17 k-points) to 11 min (bands at 90 k-points) on 16 vCPUs, summing to 22 min.", "BoltzTraP2, band interpolation and Boltzmann transport (12 atoms, 11 bands, 107 irreducible k-points): 4 s on 4 vCPUs (AMD EPYC).", "BoltzTraP2, band interpolation and search for valleys (12 atoms, 11 bands, 107 irreducible k-points): 2 s on 4 vCPUs (AMD EPYC).", "Together these used 6.2 vCPU-hours."]}}